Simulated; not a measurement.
{"formula": "PuTi2O6", "space_group": "C2/m", "property": "magnetic ordering temperature, exchange couplings and magnons", "method": {"name": "r²SCAN+U (U = 1 eV on Pu and 1.4 eV on Ti) fit to collinear orders' energies, with a classical Monte Carlo", "program": "The DFT code and UppASD 6.0.2", "known_error": "Our tests had too few crystals with such spins to give its error."}, "notes": ["These values belong to the calculated collinear order, which may well not be the real one, and another order would have others.", "The couplings are from the energies of collinear orders, with the relaxed crystal held. 18 runs were made, in cells of up to 36 atoms. The k-meshes have 24 to 48 points.", "The Curie–Weiss temperature is much rougher than an ordering temperature, and can have the wrong sign where couplings compete.", "With the same couplings, quantum spins S would have mean-field and Curie–Weiss temperatures (S + 1)/S times as large as these classical ones.", "With a U the couplings and magnons may still be too strong. Classical spins order too low, which can hide that in the temperature.", "The remaining notes are on the crystal's structure and ground state.", "r²SCAN+U can choose the wrong magnetic order, or give one to a crystal that really has none."], "caution": "Some of these results are doubtful; see the notes after them.", "values": {"curie_temperature_K": null}, "structure": {"cell": {"a": 9.864, "b": 3.757, "c": 6.926, "beta": 119.6}, "sites": [["Pu", "2a", 0, 0, 0], ["Ti", "4i", 0.1771, 0, 0.6111], ["O", "4i", 0.0235, 0, 0.6921], ["O", "4i", 0.2758, 0, 0.4], ["O", "4i", 0.3509, 0, 0.8986]], "relaxed_in": "r²SCAN+U (U = 1 eV on Pu and 1.4 eV on Ti)", "starting_structure": "a calculated one from the Open Quantum Materials Database"}, "ground_state": {"method": "r²SCAN+U", "program": "dft", "energy_above_hull_meV_per_atom": 2, "magnetic_order": "ferromagnetic", "kind_of_order_is_decided_in_this_method": false}, "notes_on_the_results": {"notes": ["Because of the f moments of Pu, none of the figures below is given as a value.", "They are fitted to E = −Σ J e·e over pairs of unit vectors, so a positive J favours parallel spins. There are 6 couplings, out to 7.5 Å, which take in those of longer bonds. The fit misses the energies by 0.00 meV per spin, where those energies span 3.7 meV per spin. The spins are Pu 4.0 μB, by the orders' net moments. Spin–orbit coupling is left out, and the functional describes the f moments of Pu badly, so what follows may be far from the truth.", "The chief couplings in meV, each with the first atom's number of such neighbours: Pu–Pu +1.58 (2 at 3.76 Å), +0.08 (4 at 5.28 Å), +0.01 (4 at 6.49 Å), +0.16 (2 at 6.93 Å), +0.01 (4 at 7.49 Å), +0.06 (2 at 7.51 Å).", "All of one atom's couplings add up to: Pu +3.95 meV.", "In the model this order is stable against every small turn, so no spiral, canting or other order lies lower.", "In a classical Monte Carlo (UppASD) it orders at 7.9 K, against 15 K in mean field. The Curie–Weiss temperature is +15 K for these classical spins.", "Magnons, by UppASD's linear spin-wave theory without anisotropy: their band is 3.7 meV wide, and the stiffness D of ħω = Dq² is 4.5 meV Å², the geometric mean of three principal values that run from 1.4 to 13. That is an exchange stiffness A of 0.06 pJ/m.", "The remaining notes are on the crystal's structure and ground state.", "Learned potentials relaxed some other structures of this formula and put them higher, and DFT didn't calculate them, so one may still be lower.", "The ground state's moments on plutonium are the spins alone, without the orbital moments that spin–orbit coupling brings. The real moments on plutonium, and their order, may be quite different, or they may vanish.", "The magnetic order is undecided, since the lowest states are too close to rank with confidence.", "The gap depends on the order: in r²SCAN+U and on the same k-points, another state, with opposed spins and no net moment, has a gap that is 0.30 eV wider."]}, "run_times": {"this_property": ["r²SCAN+U single point, 6 runs (18 atoms, 48 k-points, spin-polarised): 68 to 83 s each on 4 vCPUs (Intel Xeon), summing to 7.6 min.", "r²SCAN+U single point, 12 runs (spin-polarised): from 12 s (18 atoms, 45 k-points) to 79 s (36 atoms, 24 k-points) on 16 vCPUs, summing to 11 min.", "UppASD, classical Heisenberg Monte Carlo temperature scan with the model's ground state and spin waves (1 spin and 9 couplings per cell, supercells of some thousands of spins): 16 s on 16 vCPUs (AMD EPYC).", "Together these used 3.4 vCPU-hours."]}}